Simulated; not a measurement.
{"formula": "LaS", "space_group": "Fm-3m", "property": "the elastic constants, and the bulk, shear and Young's moduli", "method": {"name": "small strains, starting from the crystal as relaxed in PBE+D3", "program": "our DFT code", "run_in": "PBE+D3", "as_run": ["Our DFT code strained the relaxed crystal, in PBE+D3."], "in_general": "The cell is strained slightly along each independent direction, its atoms are relaxed, and the elastic constants are read from the stresses, in the ground state's own method and magnetic order. The moduli are Hill's means for a dense polycrystal at 0 K. They say how a perfect crystal gives at first, and nothing of when it yields or breaks. Our DFT code, VASP or ABINIT gives the forces and stresses, and our own scripts fit the constants to them. Outside our DFT code they also relax the atoms, and they correct VASP's stress for its cutoff."}, "notes": ["Our DFT code strained the relaxed crystal, in PBE+D3."], "caution": "Some of these results are doubtful; see the notes after them.", "structure": {"cell": {"a": 5.818}, "sites": [["La", "4a", 0, 0, 0], ["S", "4b", 0.5, 0.5, 0.5]], "relaxed_in": "PBE+D3", "starting_structure": "a measured one from the Crystallography Open Database"}, "values": {"bulk_modulus_in_GPa": 87, "shear_modulus_in_GPa": 42, "Young's_modulus_in_GPa": 108}, "notes_on_the_results": {"notes": ["Elastic constants in GPa (atoms relaxed under strains of about 2%): C₁₁ = 217, C₁₂ = 22.6, C₄₄ = 21.6.", "A polycrystal, by Hill's mean: bulk modulus 87.3 GPa, shear modulus 41.5 GPa, Young's modulus 108 GPa, Poisson's ratio 0.29. The crystal is so anisotropic that the mean is only a rough guide, since Reuss's and Voigt's bounds put the shear modulus between 31.3 and 51.8 GPa."]}, "run_times": {"this_calculation": ["Our DFT code, PBE+D3 relaxation in a fixed cell for the elastic constants, 2 runs (2 atoms, 20×20×20 k-mesh, 1 step): 3 to 4 s each on 16 vCPUs."]}}